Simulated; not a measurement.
{"formula": "Sc2C", "space_group": "P-31m", "property": "magnetic ground state among collinear orders", "method": {"name": "r²SCAN", "program": "dft", "known_error": "On metals with no moment on V to Ni or in an f shell in our tests, it told rightly whether a magnet has a net moment or is an antiferromagnet in 4 of 7, gave moments to 7 of 18 that have no magnetic order, and made weak magnets' moments several times too large. Its competing phases and elements may have used any of our builds. Put on one zero, their energies agreed within 0.13 meV per atom in nine of ten, but about one magnetic run in fifty ended in another state."}, "notes": ["The polarisation is averaged over about 0.1 eV.", "This is the lowest state found from seven collinear starts."], "caution": "Some of these results are doubtful; see the notes after them.", "structure": {"cell": {"a": 5.662, "c": 5.447}, "sites": [["Sc", "6k", 0.3321, 0, 0.2595], ["C", "1a", 0, 0, 0], ["C", "2d", "1/3", "2/3", 0.5]], "relaxed_in": "r²SCAN", "starting_structure": "a calculated one from the Alexandria database"}, "values": {"magnetic_order": "ferromagnetic", "kind_of_order_is_decided_in_this_method": false, "net_moment_μB_per_formula_unit": 0.1, "magnetisation_T": 0.024, "spin_polarisation_at_fermi_level_percent": 11}, "ground_state": {"method": "r²SCAN", "program": "dft", "energy_above_hull_meV_per_atom": 112}, "notes_on_the_results": {"notes": ["Its moments are too faint for the states to be ranked, so the kind of order isn't decided.", "The crystal lies 112 meV per atom above another structure of this formula, one built by analogy with a form of Lu₂C, in space group R-3m.", "The moment lies between the atoms. DFT often gives a metal weak moments that the real one lacks, so this one's may not be real."]}}